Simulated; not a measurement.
{"formula": "LuPd2Si2", "space_group": "I4/mmm", "property": "Bader charges", "method": {"name": "r²SCAN, with Bader's analysis of the density", "program": "our DFT code", "known_error": "In our tests on over 100 crystals, our DFT code's and VASP's mean charges of an element differed by 0.01 e in the median, and by about 0.3 e at most, in perchlorates, where our DFT code's match a calculation with all the electrons."}, "notes": ["A Bader charge is not an oxidation state: in a salt it's usually smaller, and in an alloy it also counts how the atoms share the space.", "Our own script averages the atoms' charges, and gives any maximum of the density on a bond between two like atoms of a non-metal or metalloid to those atoms.", "Electrons between the atoms, as in an electride, count as an atom's unless the density has a maximum there."], "structure": {"cell": {"a": 4.077, "c": 9.932}, "sites": [["Lu", "2a", 0, 0, 0], ["Pd", "4d", 0, 0.5, 0.25], ["Si", "4e", 0, 0, 0.385]], "relaxed_in": "r²SCAN", "starting_structure": "a calculated one from the Materials Project"}, "values": {"mean_charges_e": {"Lu": 1.75, "Pd": -0.85, "Si": -0.02}, "mean_basin_volumes_Å3": {"Lu": 14.7, "Pd": 18.5, "Si": 15.4}}, "ground_state": {"method": "r²SCAN", "program": "our DFT code", "energy_above_hull_meV_per_atom": 0, "magnetic_order": "none"}, "run_times": {"this_property": ["Our DFT code, r²SCAN single point with Bader charges (5 atoms, 1,125 k-points): 19 s on 4 vCPUs (AMD EPYC)."]}}